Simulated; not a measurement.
{"material": "amorphous Si₃₃S₆₇", "family": "infrared chalcogenide glasses", "design": {"base": "S", "second": "Si", "second_percent": 33, "third": null, "third_percent": 0, "fourth": null, "fourth_percent": 0}, "nominal_atomic_percent": {"S": 67.0, "Si": 33.0}, "method": "One cell of this glass, which learned potentials quenched from the melt and DFT then relaxed. One cell's values scatter about the glass's. The melts were cooled under a load, which was chosen to bring six trial glasses near their measured densities. So fast a quench leaves more disorder than a real glass has, and the composition may really crystallise or unmix. VASP then calculated the cells in r²SCAN+rVV10 at one k-point, without spin. A learned potential proposes how the ions follow a strain or a field, and directions in which it slides are pinned. That can leave one cell's modulus a fifth too high. The moduli are Voigt's averages, an upper bound. Neighbours are counted within 0.4 Å of the sum of their covalent radii but not across four-membered rings, and their means are over the atoms. The mean bond length averages each kind of bond's median. The formation energy is from the elements' crystals and molecules, with no correction. The electrons' responses are plain r²SCAN's. The spectrum is of independent electrons on a finer mesh, with the empty bands raised by HSE06's shift. Tauc's line is fitted where α is 100,000 to 400,000 per cm. The index is at 1550 nm, from that spectrum alone. The index leaves out the defects' absorption, below the Tauc gap or under 0.25 eV in r²SCAN. A nearly gapless cell's index can be a fifth from the others'.", "check_against_measurements": {"summary": "Against measurements on chalcogenide films and glasses, this method's mean error, and its root-mean-square error in a change, were: density 3% low and 4% (32 cases, and 1 with no value); Young's modulus 14% low and 20% (32 cases); index 7% high and 11% (18 cases); dielectric constant κ 4% high and 24% (8 cases, and 2 with no value); Tauc gap 22% low and 29% (27 cases). Over amorphous materials of all sorts, they were 1% high and 2% for 50 bond lengths, and 1% high and 13% for 53 coordination numbers. Between like materials the Tauc gap did no better than predicting no change. There were too few cases to judge dielectric constant κ. No formation energy or thermal conductivity was compared.", "properties": {"density": {"bar": "met", "least_change_taken_as_resolved": "10%"}, "Young's modulus": {"bar": "missed, with an error in a change of 20%, against a bar of 13% and 44% for predicting no change", "least_change_taken_as_resolved": "22%"}, "refractive index": {"bar": "missed, with an error in a change of 11%, against a bar of 3.5% and 22% for predicting no change", "least_change_taken_as_resolved": "13%"}, "mean bond length": {"bar": "missed, with an error in a change of 2.7% among films, against a bar of 2% and 22% for predicting no change", "least_change_taken_as_resolved": "4%"}, "mean coordination number": {"bar": "missed, with an error in a change of 13% (15% among films), against a bar of 10% and 69% for predicting no change", "least_change_taken_as_resolved": "17%"}}, "failed": {"Tauc gap, between like materials": "an error in a change of 29%, against a bar of 9% and 24% for predicting no change"}}, "atoms_in_the_cell": {"S": 67, "Si": 33}, "density_g_per_cm3": 1.707, "youngs_modulus_gpa": 10.983, "mean_coordination": 2.66, "mean_bond_length_angstrom": 2.136, "formation_energy_ev_per_atom": -0.641, "static_dielectric_constant": 4.376, "refractive_index": 1.801, "tauc_gap_ev": 3.774, "bulk_modulus_gpa": 8.928, "shear_modulus_gpa": 4.24, "electronic_dielectric_constant": 3.295, "hse06_gap_between_levels_at_gamma_ev": 4.066, "failures": [], "structure_from_the_learned_potential": {"cubic_cell_side_angstrom": 14.292, "positions_angstrom": {"S": [[11.492, 13.758, 11.296], [9.354, 9.354, 1.071], [8.902, 12.832, 2.323], [13.518, 12.549, 4.991], [13.377, 4.592, 3.147], [3.711, 1.328, 7.307], [4.156, 6.585, 2.179], [4.349, 6.348, 10.685], [10.398, 3.063, 9.385], [12.685, 8.716, 11.782], [10.649, 6.479, 2.375], [12.467, 6.987, 5.524], [8.131, 0.705, 11.316], [5.917, 9.414, 3.687], [5.042, 0.121, 4.0], [1.913, 4.047, 9.169], [1.595, 12.696, 7.645], [3.902, 13.073, 0.968], [7.878, 5.364, 10.502], [1.373, 8.805, 13.431], [5.779, 4.424, 0.088], [9.156, 5.594, 7.186], [1.692, 0.074, 2.941], [12.851, 6.972, 0.389], [8.76, 12.625, 9.159], [9.329, 8.587, 4.766], [12.579, 5.315, 8.517], [6.969, 7.808, 8.595], [11.941, 12.445, 0.551], [8.934, 5.772, 14.235], [11.344, 0.482, 3.325], [9.184, 12.035, 12.753], [1.673, 0.681, 10.131], [11.957, 9.675, 3.268], [9.828, 12.304, 5.59], [6.46, 7.857, 14.078], [3.12, 11.741, 4.158], [0.753, 8.121, 2.73], [9.183, 8.52, 12.064], [0.644, 11.363, 1.502], [11.166, 5.468, 11.884], [10.28, 4.237, 4.537], [13.301, 3.573, 14.192], [2.796, 8.918, 5.245], [3.679, 2.356, 1.43], [4.684, 2.381, 10.67], [2.589, 6.962, 7.765], [6.191, 3.395, 3.668], [7.023, 1.291, 1.361], [0.556, 5.969, 11.762], [13.317, 2.86, 10.977], [11.273, 3.176, 6.019], [2.038, 2.988, 12.606], [5.331, 4.676, 8.089], [12.31, 13.166, 7.939], [1.659, 5.217, 1.085], [3.585, 9.668, 1.459], [5.339, 6.454, 5.505], [10.471, 7.876, 9.282], [0.323, 1.281, 6.819], [8.237, 0.926, 4.924], [11.924, 9.977, 6.882], [7.376, 6.388, 2.851], [5.329, 13.396, 9.694], [10.242, 0.834, 14.236], [6.965, 1.481, 8.195], [1.964, 5.554, 4.689]], "Si": [[3.834, 9.844, 3.605], [8.609, 7.854, 13.974], [3.528, 5.42, 8.921], [2.113, 6.447, 2.762], [7.318, 14.161, 9.536], [10.21, 8.515, 2.808], [9.592, 13.802, 4.08], [2.574, 2.571, 10.588], [6.988, 6.038, 0.767], [10.808, 4.36, 7.744], [8.726, 6.662, 8.996], [1.499, 9.414, 1.203], [11.422, 8.842, 5.167], [1.899, 0.483, 8.027], [5.01, 1.099, 8.97], [10.645, 13.829, 1.567], [11.735, 5.696, 3.981], [2.333, 12.43, 2.279], [5.708, 2.968, 1.638], [9.402, 13.306, 11.065], [3.715, 0.439, 2.322], [6.121, 6.073, 9.531], [0.135, 3.963, 12.422], [11.845, 12.015, 6.211], [10.833, 13.306, 13.263], [11.926, 4.281, 10.243], [14.0, 7.502, 12.996], [13.828, 5.209, 1.155], [14.094, 13.501, 6.815], [6.711, 1.324, 3.481], [3.273, 6.904, 5.742], [5.596, 7.291, 3.579], [10.948, 7.531, 11.33]]}}, "structure_relaxed_by_dft": {"cubic_cell_side_angstrom": 14.408, "positions_angstrom": {"S": [[11.564, 14.038, 11.367], [9.5, 9.331, 1.003], [9.014, 12.887, 2.329], [13.664, 12.706, 5.037], [13.453, 4.611, 3.179], [3.706, 1.427, 7.369], [4.146, 6.649, 2.175], [4.44, 6.4, 10.702], [10.496, 3.138, 9.453], [12.686, 8.763, 11.996], [10.653, 6.454, 2.412], [12.531, 7.018, 5.515], [8.162, 0.779, 11.413], [5.929, 9.416, 3.683], [5.152, 0.1, 4.057], [1.931, 4.146, 9.261], [1.65, 12.88, 7.708], [3.879, 13.168, 1.062], [7.953, 5.364, 10.508], [1.209, 8.983, 13.629], [5.808, 4.43, 0.176], [9.303, 5.653, 7.218], [1.767, 0.062, 3.13], [12.919, 6.978, 0.472], [8.866, 12.96, 9.144], [9.425, 8.677, 4.738], [12.687, 5.389, 8.619], [7.062, 7.804, 8.593], [12.023, 12.549, 0.454], [8.97, 5.767, 14.362], [11.472, 0.408, 3.291], [9.312, 12.161, 12.691], [1.675, 0.768, 10.193], [12.068, 9.657, 3.2], [10.0, 12.402, 5.605], [6.504, 7.859, 14.241], [3.209, 11.793, 4.243], [0.748, 8.162, 2.788], [9.181, 8.496, 12.153], [0.645, 11.471, 1.683], [11.245, 5.506, 11.988], [10.392, 4.218, 4.611], [13.423, 3.609, 14.312], [2.814, 8.965, 5.285], [3.748, 2.321, 1.501], [4.682, 2.454, 10.742], [2.638, 7.005, 7.798], [6.303, 3.38, 3.715], [7.119, 1.286, 1.398], [0.548, 6.071, 11.978], [13.433, 2.957, 11.074], [11.451, 3.237, 6.089], [2.034, 3.061, 12.69], [5.357, 4.699, 8.115], [12.478, 13.159, 8.016], [1.642, 5.229, 1.148], [3.555, 9.731, 1.504], [5.336, 6.469, 5.519], [10.552, 7.902, 9.392], [0.277, 1.299, 6.909], [8.356, 0.86, 4.93], [12.097, 10.024, 6.822], [7.389, 6.392, 2.894], [5.403, 13.625, 9.684], [10.287, 0.813, 14.356], [7.0, 1.666, 8.284], [1.966, 5.608, 4.717]], "Si": [[3.853, 9.885, 3.647], [8.647, 7.846, 14.082], [3.579, 5.471, 8.965], [2.112, 6.499, 2.791], [7.379, 0.023, 9.589], [10.299, 8.521, 2.784], [9.724, 13.867, 4.068], [2.577, 2.654, 10.664], [7.041, 6.042, 0.808], [10.944, 4.422, 7.809], [8.816, 6.679, 9.035], [1.46, 9.514, 1.299], [11.524, 8.894, 5.124], [1.901, 0.557, 8.089], [5.041, 1.211, 9.013], [10.733, 13.894, 1.53], [11.795, 5.708, 3.995], [2.359, 12.531, 2.419], [5.784, 2.942, 1.7], [9.486, 13.551, 11.09], [3.768, 0.416, 2.426], [6.199, 6.083, 9.537], [0.125, 4.039, 12.542], [12.009, 12.094, 6.234], [10.903, 13.455, 13.305], [12.014, 4.349, 10.333], [14.034, 7.574, 13.199], [13.93, 5.223, 1.192], [14.235, 13.618, 6.888], [6.814, 1.305, 3.516], [3.283, 6.948, 5.764], [5.59, 7.299, 3.589], [10.986, 7.562, 11.448]]}}, "run_times": ["melt and quench on a learned NEP in LAMMPS, and an anneal on PET-MAD-S 1.6, 6 runs (100 atoms): 929 to 1,123 s each on 4 vCPUs (AMD EPYC).", "r²SCAN+rVV10 relaxation in VASP, 6 runs (100 atoms): 242 to 3,933 s each on 16 vCPUs (AMD EPYC, Intel Xeon).", "r²SCAN response to a field in VASP, 4 runs (100 atoms): 1,029 to 2,267 s each on 16 vCPUs (AMD EPYC, Intel Xeon).", "r²SCAN+rVV10 force constants in VASP, 4 runs (100 atoms): 466 to 846 s each on 16 vCPUs (AMD EPYC, Intel Xeon).", "r²SCAN+rVV10 elastic constants in VASP, 5 runs (100 atoms): 807 to 1,679 s each on 16 vCPUs (AMD EPYC).", "HSE06 levels in VASP, 4 runs (100 atoms): 115 to 170 s each on 16 vCPUs (AMD EPYC).", "r²SCAN optical spectrum in VASP, 4 runs (100 atoms): 466 to 582 s each on 16 vCPUs (AMD EPYC, Intel Xeon).", "r²SCAN+rVV10 elastic constants in VASP, with no result: 1,084 s on 16 vCPUs (Intel Xeon)."]}